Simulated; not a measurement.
{"formula": "CaGa2Se4", "space_group": "Fddd", "property": "self-trapping of a carrier as a small polaron", "of": {"carrier": "hole"}, "method": {"name": "r²SCAN supercell at one k-point, searched from several distortions in PBEsol, with the carrier's self-interaction avoided by taking its energy from an orbital of the distorted, neutral cell and its forces from a run with a twentieth of it, and corrected for the cell's size", "program": "VASP 6.6.1, with our DFT code for the permittivities, and pydefect 0.10.1 for the correction", "known_error": "In 34 cases in oxides and halides, of which only three were free holes, it agreed with measurement on whether a carrier traps itself."}, "notes": ["A starting distortion around a single atom was calculated for Se, and for no other element. A lower state may have been missed, since the starting structures covered three of the four sites of Se.", "The remaining notes are on the crystal's structure and ground state.", "The gap in r²SCAN is typically 20 to 30% too narrow, by our tests."], "values": {"trapping_energy_eV": 0.0}, "structure": {"origin_choice": 2, "cell": {"a": 12.737, "b": 21.107, "c": 21.213}, "sites": [["Ca", "8a", 0.125, 0.125, 0.125], ["Ca", "8b", 0.125, 0.125, 0.625], ["Ca", "16g", 0.125, 0.125, 0.3729], ["Ga", "32h", 0.0848, 0.3044, 0.2497], ["Ga", "32h", 0.1237, 0.2612, 0.7506], ["Se", "32h", 0.0021, 0.0932, 0.2486], ["Se", "32h", 0.016, 0.083, 0.7514], ["Se", "32h", -0.0016, 0.2502, 0.1631], ["Se", "32h", 0.0016, 0.2501, 0.6636]], "relaxed_in": "r²SCAN", "starting_structure": "a measured one from the Crystallography Open Database"}, "ground_state": {"method": "r²SCAN", "program": "our DFT code", "energy_above_hull_meV_per_atom": 0, "magnetic_order": "none"}, "notes_on_the_results": {"notes": ["The supercell has 56 atoms, and its images lie 12.3 Å apart. In that cell, at one mean-value k-point, away from Γ, VASP relaxed five starting distortions with PBEsol, and then with r²SCAN the two lowest that stayed localised and the likeliest that didn't. In r²SCAN, at that k-point, the undistorted cell's highest filled orbital is 90% on Se and 8% on Ga, counting only what lies within spheres about the atoms. The hole's level is the energy of the highest filled orbital of the distorted, neutral cell.", "A localised hole is only metastable, and costs 0.09 eV more than a free one at the valence-band top. So the trapping energy is given as 0, though that cost is within this method's error. Its level lies 0.46 eV above that edge, and the distortion costs 0.55 eV.", "The carrier is shared by two Se, which close from 3.91 to 3.45 Å and hold 37% and 20% of its orbital.", "These energies already include pydefect's correction for the cell's small size, mostly for the ions' polarisation beyond it. It lowers the hole's energy by 0.13 eV and deepens its level by 0.25 eV, but those parts depend on the supercell, and only the totals belong to the crystal. The correction uses a high-frequency permittivity of 5.5 to 7.1 by axis, and a static permittivity of 9.8 to 12.6 by axis.", "The remaining notes are on the crystal's structure and ground state.", "An estimate puts this formula's other structure higher. It rests on a stored DFT result in our DFT code's r²SCAN+rVV10, shifted by a fit to the scale of our DFT code's r²SCAN. Only the shift depends on a structure that a learned potential relaxed."]}, "run_times": {"this_property": ["Our DFT code, r²SCAN single point (56 atoms, 2×2×2 k-mesh): 39 s on 4 vCPUs (AMD EPYC).", "Our DFT code, r²SCAN DFPT Γ-point phonons, permittivity and Born charges with their ground state (56 atoms, 16 k-points, further k-points of its own for the field's response): 9.6 min on 16 vCPUs (AMD EPYC).", "pydefect, finite-size charge corrections, 5 runs: 2 to 3 s each on 4 vCPUs (AMD EPYC), summing to 12 s."]}}